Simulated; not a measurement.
{"formula": "Co21Ge2B6", "space_group": "Fm-3m", "property": "plasma frequency and Fermi velocity", "method": {"name": "r²SCAN", "program": "The DFT code and BoltzTraP2 26.3.1", "known_error": "In our tests on 28 metals, its plasma frequencies missed the measured ones by 13% in the median and were mostly too high, most of all in the magnets Fe and FeSn, at 1.7 and 2.6 times the measured."}, "notes": ["BoltzTraP2 interpolated the bands from 455 irreducible k-points. The sums over the Fermi surface are at 300 K, without spin–orbit coupling. The plasma frequency is Drude's, unscreened. All electrons are taken to have one mean free path λ, which isn't calculated. Correlations that make electrons heavier are left out.", "These are the figures of the magnetic order that is given, and can change much with that order.", "The remaining notes are on the crystal's structure and ground state.", "r²SCAN puts the magnetic metals Cr, Fe and Co too low in energy beside many of their compounds, so one that has been made can seem unstable, most of all where that element is among its competing phases.", "r²SCAN can give a metal moments that are too large, or that the real one lacks, and can choose the wrong order."], "values": {"plasma_frequency_eV": 2.36, "rms_fermi_velocity_1e5_m_per_s": 1.69, "resistivity_times_mean_free_path_1e-16_ohm_m2": 18.2, "spin_polarisation_of_current_percent": 47}, "structure": {"cell": {"a": 10.384}, "sites": [["Co", "4a", 0, 0, 0], ["Co", "32f", 0.3802, 0.3802, 0.3802], ["Co", "48h", 0, 0.1698, 0.1698], ["Ge", "8c", 0.25, 0.25, 0.25], ["B", "24e", 0.2788, 0, 0]], "relaxed_in": "r²SCAN", "starting_structure": "a calculated one from the Materials Project"}, "ground_state": {"method": "r²SCAN", "program": "dft", "energy_above_hull_meV_per_atom": 27, "magnetic_order": "ferromagnetic"}, "notes_on_the_results": {"notes": ["The mean plasma frequency is 2.02 eV for the majority spin and 1.22 eV for the minority spin, which add in squares. In these sums the two spins have 0.19 and 0.54 states per eV and atom, with root-mean-square velocities of 2.85 and 1.01 × 10⁵ m/s. With one relaxation time, the current's spin polarisation is 47%, in favour of the majority spin."]}, "run_times": {"this_property": ["r²SCAN single point with band energies, 15 runs (29 atoms, 7×7×7 k-mesh, spin-polarised): from 18 s (bands at 20 k-points) to 94 s (bands at 195 k-points) on 16 vCPUs (AMD EPYC), summing to 16 min.", "BoltzTraP2, band interpolation and Boltzmann transport, 5 runs (29 atoms): from 7 s (32 bands, 20 irreducible k-points) to 18 s (32 bands, 455 irreducible k-points) on 4 vCPUs (AMD EPYC), summing to 57 s.", "Together these used 4.2 vCPU-hours."]}}